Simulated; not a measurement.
{"formula": "CuTi2O2(PO4)2", "space_group": "P2_1/c", "property": "magnetic ground state among collinear orders", "method": {"name": "r²SCAN+U (U = 3 eV on Cu and 1.4 eV on Ti)", "program": "dft", "known_error": "It can choose the wrong order, or give one to a crystal that really has none, and on three antiferromagnets of divalent Cu in our tests, r²SCAN with a U made the strongest coupling 1.3 to 1.9 times the measured one. Its competing phases and elements may have used any of our builds. Put on one zero, their energies agreed within 0.13 meV per atom in nine of ten, but about one magnetic run in fifty ended in another state."}, "notes": ["The moments are spins alone, and a site's is that within a sphere whose radius is about 0.4 of its atom's shortest bond.", "A label such as O1 counts that element's sites, in the structure's order.", "A crystal with this formula and space group has been made, but this one began from another, predicted structure, and needn't have the same arrangement of atoms.", "In our tests on ten oxides and oxychlorides of divalent Cu, the gap in r²SCAN with a U missed measured ones by 0.4 eV on average, and was from 1.0 too narrow to 0.4 too wide."], "caution": "Some of these results are doubtful; see the notes after them.", "values": {"magnetic_order": "antiferromagnetic", "kind_of_order_is_decided_in_this_method": false, "net_moment_μB_per_formula_unit": 0.0, "site_moments_μB": {"Cu": [0.73, -0.73], "O1": [0.04, -0.04], "O2": [0.05, -0.05]}, "list_of_orders": [{"order": "the ground state's order (spins opposed in all of the Cu–Cu pairs at 5.14 Å, none at 7.10 Å and none at 7.27 Å)", "energy_meV_per_magnetic_atom": -0.3}, {"order": "spins opposed in all of the Cu–Cu pairs at 5.14 Å, none at 7.10 Å and all at 7.27 Å", "energy_meV_per_magnetic_atom": -0.3}, {"order": "spins opposed in half of the Cu–Cu pairs at 5.14 Å, none at 7.10 Å and none at 7.27 Å", "energy_meV_per_magnetic_atom": -0.1}, {"order": "spins opposed in half of the Cu–Cu pairs at 5.14 Å, none at 7.10 Å and all at 7.27 Å", "energy_meV_per_magnetic_atom": -0.1}, {"order": "parallel spins", "energy_meV_per_magnetic_atom": 0}]}, "structure": {"cell": {"a": 7.269, "b": 7.097, "c": 7.446, "beta": 117.93}, "sites": [["Cu", "2a", 0, 0, 0], ["Ti", "4e", 0.2636, 0.2209, 0.796], ["P", "4e", 0.2506, 0.6326, 0.0015], ["O", "4e", 0.0577, 0.7382, 0.3974], ["O", "4e", 0.2254, 0.1551, 0.0035], ["O", "4e", 0.2424, 0.5202, 0.1732], ["O", "4e", 0.2494, 0.4995, 0.8392], ["O", "4e", 0.4424, 0.7403, 0.5886]], "relaxed_in": "r²SCAN+U (U = 3 eV on Cu and 1.4 eV on Ti)", "starting_structure": "a calculated one from the Open Quantum Materials Database"}, "ground_state": {"method": "r²SCAN+U", "program": "dft", "energy_above_hull_meV_per_atom": 0}, "notes_on_the_results": {"notes": ["By their coarse meshes of k-points, the list's energies can be several meV off.", "The lowest orders that were compared lie within 1 meV per magnetic atom of each other, so in this method the crystal would order only below about 10 K, if at all, unless other pairs of spins couple more strongly.", "The magnetic order is undecided, since the lowest states are too close to rank with confidence. One of them has a net moment of 1.0 μB per formula unit, and the values are for another. Spins are opposed in all of the Cu–Cu pairs at 5.14 Å and in none at 7.10 Å. The spins form alternating (010) layers, 3.5 Å apart.", "This is the lowest state found from 11 collinear starts. The list's distances and energies, per Cu, are from rougher runs with fewer k-points, on the structure relaxed from parallel spins. With the full k-points, and relaxed only where that promised a gain, this state lies 0.3 meV per Cu below parallel spins. Relaxing this order promised next to no gain, so its structure is the one to which the parallel start relaxed. The gap depends on the order: in r²SCAN+U and on the same k-points, another state, with a net moment of 1.0 μB per formula unit, has a gap that is 0.09 eV narrower. The list leaves out further states, from −0.1 up.", "The electrons with a U may settle in several states, and this is the lowest that a search found in this cell."]}}